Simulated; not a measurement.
{"formula": "MnCoGe", "space_group": "P4/nmm", "property": "magnetocrystalline anisotropy and orbital moments", "method": {"name": "r²SCAN with spin–orbit coupling, in the projected form, by second variation, summed by tetrahedra", "program": "dft", "known_error": "On 20 ferromagnetic metals in our tests, given their measured structures and orders, it had the measured easy direction for 16 and the anisotropy constant within a factor of two for 10, but another order can reverse its sign. r²SCAN has no unique form for spins that can tilt. On 60 random magnets with small cells, in the DFT code but with smearing, older PAW data and coarser k-meshes, the spin–orbit part in its multicollinear form, which we trust less, differed from the projected form's by a median of 21%, and had the other sign for 6. In the projected form, second variation came within 10% of self-consistent runs for 56 of the 58 of those that had both."}, "notes": ["In the calculated order, spins are opposed in all of the Mn–Mn pairs at 3.43 Å and in none at 3.74 Å. The real crystal's pattern can be another.", "The anisotropy is for 0 K, and includes the dipolar energy. We haven't tested the orbital moments against measurements.", "The remaining notes are on the crystal's structure and ground state.", "r²SCAN puts the magnetic metals Cr, Fe and Co too low in energy beside many of their compounds, so one that has been made can seem unstable, most of all where that element is among its competing phases.", "r²SCAN can give a metal moments that are too large, or that the real one lacks, and can choose the wrong order.", "r²SCAN's large moments on Mn made several metals' volumes over 5% too large in our tests."], "caution": "Some of these results are doubtful; see the notes after them.", "values": {"anisotropy_constant_MJ_per_m3": -0.24, "anisotropy_energy_meV_per_magnetic_atom": -0.062, "easy_plane_at_right_angles_to": "c", "direction_is_clear_of_the_k_point_error": true, "orbital_moments_μB": {"spins along c": {"Mn": 0.018, "Co": 0.015, "Ge": 0.003}, "spins along a": {"Mn": 0.016, "Co": 0.015, "Ge": 0.002}}}, "structure": {"origin_choice": 2, "cell": {"a": 3.738, "c": 5.885}, "sites": [["Mn", "2c", 0.25, 0.25, 0.3144], ["Co", "2a", 0.75, 0.25, 0], ["Ge", "2c", 0.25, 0.25, 0.7561]], "relaxed_in": "r²SCAN", "starting_structure": "a calculated one from the Alexandria database"}, "ground_state": {"method": "r²SCAN", "program": "dft", "energy_above_hull_meV_per_atom": 45, "magnetic_order": "antiferromagnetic"}, "notes_on_the_results": {"notes": ["Spin–orbit coupling is added to the collinear state by second variation. In r²SCAN the spin moments within atomic spheres are Mn ±3.77, Co ±0.49, Ge ±0.04 μB. The magnetic atoms are taken to be those of Mn.", "The spins lie in the plane at right angles to c. Along c they cost 0.062 meV per magnetic atom more, so K = −0.240 MJ/m³, to within about 0.018 from the k-points and how they are summed.", "In meV per magnetic atom, the energy along a less that along c is made of +0.008 from spin–orbit coupling in second variation with smearing, +0.009 from removing the smearing and −0.079 from the dipolar fields between the atoms (without a sample's shape). Half the change in each element's spin–orbit energy is Mn −0.029, Co +0.046, Ge −0.011. That splits what two elements cause together equally between them, and would add up to the first part if second order were exact. The shares leave out what removing the smearing adds, so they are at best a rough guide to which element causes the anisotropy.", "Orbital moments are means over a site's atoms, projected on orthogonalised (Löwdin) atomic orbitals, in second variation, and positive where parallel to the atom's spin.", "The elements' parts nearly cancel, so second variation may be far off a self-consistent result.", "The dipolar part is summed over the spin density of the run without spin–orbit coupling. It leaves out each atom's field on itself, taking an atom to be all the points that lie nearest to it. With touching spheres as the atoms, it would be −0.080 meV per magnetic atom, in place of −0.079.", "In its projected form, r²SCAN sees the spin density only along the direction that is being tested, so a tilt of the spins away from that direction has no exchange field.", "The finest k-mesh has 2,304 points. The directions' energies are summed on it by tetrahedra, which have no smearing but converge more slowly with the k-mesh. The density, the spin and orbital moments and the elements' shares have a Gaussian smearing of 0.1 eV. The PAW data and the cutoff, of 561 eV, are the defaults of the DFT code.", "The remaining notes are on the crystal's structure and ground state.", "The crystal lies 45 meV per atom above another structure of this formula, one built by analogy with a form of MnRhGe, in space group Ima2.", "Another structure of this formula, one from the Materials Project in space group Pnma, lies 24 meV per atom below the crystal."]}, "run_times": {"this_property": ["r²SCAN single point (12 atoms, 288 k-points, spin-polarised): 18 s on 4 vCPUs (Intel Xeon).", "NumPy and SciPy, dipolar sum over the spin density: 4 s on 4 vCPUs (Intel Xeon).", "r²SCAN single point with force-theorem magnetic anisotropy, continued from the converged state (12 atoms, 288 k-points, 2,304-point k-mesh for the non-self-consistent bands, spin-polarised): 4.8 min on 4 vCPUs (Intel Xeon).", "Together these used 21 vCPU-minutes."]}}